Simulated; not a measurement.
{"formula": "C14H14O4", "space_group": "P-1", "property": "orbital make-up of the electronic states", "method": {"name": "r²SCAN+rVV10, with Löwdin's projections of the states", "program": "our DFT code", "known_error": "In our tests on 61 crystals, our DFT code and VASP agreed within 0.05 eV on a centre and 1 point on a share nine times in ten, but another choice of orbitals often changes a share by 10 to 60% of itself, and typically moves a centre by 0.1 eV, or by 0.3 for an early metal's d and 0.7 for a metal's p."}, "notes": ["Our DFT code projects the states on free atoms' orbitals, made orthogonal by Löwdin's method, and our own script averages over energy, so counts and shares are approximate.", "A shell's centre is the mean energy of the middle 80% of its filled states, over all its element's atoms, and its marks are the means around their 10% and 90% points. Its count includes its share of the bonds, so a formally empty shell has one too.", "Energies are from the valence-band top, and states are counted down to −12 eV. A shell may have gaps between its marks, so its centre is a mean and needn't be a level. Weight in a distant band can pull a mark far out, and the centre too.", "The shares of the highest filled and the lowest empty state are means over any states that are degenerate with them. Those within 0.3 eV can differ, since a flatter band nearby can outweigh that state.", "The rest of the states lies in shells that aren't named, such as most elements' outer s, or in no orbital, as between the atoms.", "The remaining notes are on the crystal's structure and ground state.", "In a crystal of molecules, the gap in r²SCAN+rVV10 was typically 35 to 45% narrower than by G₀W₀ in our tests."], "caution": "Some of these results are doubtful; see the notes after them.", "structure": {"cell": {"a": 7.919, "b": 8.597, "c": 8.665, "alpha": 86.04, "beta": 70.84, "gamma": 80.84}, "sites": [["C", "2i", 0.0144, 0.4974, 0.2347], ["C", "2i", 0.022, 0.7824, 0.6907], ["C", "2i", 0.0526, 0.0469, 0.2769], ["C", "2i", 0.0751, 0.3372, 0.2023], ["C", "2i", 0.1041, 0.6105, 0.132], ["C", "2i", 0.1218, 0.8847, 0.7591], ["C", "2i", 0.2036, 0.3081, 0.5995], ["C", "2i", 0.2188, 0.0114, 0.1392], ["C", "2i", 0.2258, 0.2909, 0.0659], ["C", "2i", 0.2541, 0.5655, 0.9957], ["C", "2i", 0.2908, 0.9254, 0.6441], ["C", "2i", 0.2943, 0.1255, 0.0383], ["C", "2i", 0.3142, 0.4073, 0.9612], ["C", "2i", 0.466, 0.5329, 0.2882], ["H", "2i", 0.0319, 0.967, 0.3813], ["H", "2i", 0.0564, 0.7346, 0.1541], ["H", "2i", 0.0954, 0.7495, 0.5653], ["H", "2i", 0.1045, 0.2491, 0.5724], ["H", "2i", 0.114, 0.8674, 0.8858], ["H", "2i", 0.2409, 0.2479, 0.7016], ["H", "2i", 0.2834, 0.8898, 0.1228], ["H", "2i", 0.3233, 0.3051, 0.4918], ["H", "2i", 0.3225, 0.6556, 0.9178], ["H", "2i", 0.362, 0.5989, 0.3866], ["H", "2i", 0.415, 0.0949, 0.9359], ["H", "2i", 0.404, 0.4538, 0.2365], ["H", "2i", 0.4315, 0.5353, 0.6649], ["H", "2i", 0.4732, 0.033, 0.3744], ["O", "2i", 0.137, 0.4695, 0.6334], ["O", "2i", 0.309, 0.958, 0.4987], ["O", "2i", 0.4207, 0.9237, 0.7083], ["O", "2i", 0.4563, 0.3531, 0.8294]], "relaxed_in": "r²SCAN+rVV10", "starting_structure": "a measured one from the Crystallography Open Database"}, "values": {"filled_shells": {"C 2p": {"electrons_per_atom": 2.7, "centre_eV": -5.73, "lower_mark_eV": -9.9, "upper_mark_eV": -1.9}, "H 1s": {"electrons_per_atom": 0.7, "centre_eV": -6.37, "lower_mark_eV": -10.2, "upper_mark_eV": -3.4}, "O 2p": {"electrons_per_atom": 4.4, "centre_eV": -5.15, "lower_mark_eV": -9.0, "upper_mark_eV": -2.2}}, "shares_within_0.3_eV_of_the_valence_band_top_percent": {"C 2p": 69, "O 2p": 27, "H 1s": 3, "the rest": 1}, "shares_within_0.3_eV_of_the_conduction_band_bottom_percent": {"C 2p": 90, "H 1s": 1, "O 2p": 1, "the rest": 7}, "shares_of_the_highest_filled_state_percent": {"C 2p": 70, "O 2p": 25, "H 1s": 3, "the rest": 1}, "shares_of_the_lowest_empty_state_percent": {"C 2p": 90, "H 1s": 2, "O 2p": 1, "the rest": 7}}, "ground_state": {"method": "r²SCAN+rVV10", "program": "our DFT code", "energy_above_hull_meV_per_atom": 222, "magnetic_order": "none"}, "notes_on_the_results": {"notes": ["What a shell has below the lowest energy that is counted, as in the 2s bands of N, O and F, is left out, so its count can be short. That limit may run through a band here, so the marks and centres of H 1s may depend on it.", "The remaining notes are on the crystal's structure and ground state.", "Its volume ends 5% smaller than in the measured structure from which it began. The calculation leaves out thermal and zero-point expansion."]}, "run_times": {"this_property": ["Our DFT code, r²SCAN+rVV10 single point with density of states (64 atoms, 36 k-points, 392-point k-mesh for the density of states): 2.4 min on 16 vCPUs (AMD EPYC)."]}}